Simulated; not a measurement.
{"formula": "MgSiO3", "space_group": "Pnma", "property": "point defect", "of": {"defect": "interstitial Si"}, "method": {"name": "r²SCAN supercell at one k-point, searched from several starting structures in PBEsol, relaxed in VASP, given its energies by single points in our DFT code, corrected for its size, and set against HSE06's band edges", "program": "VASP 6.6.1 for the supercells' structures, with our DFT code for their energies, our DFT code for the band edges and the permittivity, and pydefect 0.10.1 for the correction", "known_error": "This sort of defect wasn't checked systematically, but donors' levels deeper than 0.1 eV were 0.4 eV from measured ones on average, and anion vacancies' 0.6 eV; formation energies were 0.5 eV off for Schottky and Frenkel pairs, nearly all in halides, and a like calculation of neutral oxygen vacancies was 0.8 eV off. All those tests but the oxygen vacancies' had VASP's energies for the supercells, and not our DFT code's. The cells weren't relaxed again in our DFT code, which would usually change the energies only slightly. A capture's relaxation and emission peak are more sensitive to that."}, "notes": ["Charges from +4 to 0 were calculated, in a supercell of 80 atoms whose images lie 9.5 Å apart. There, at one mean-value k-point, away from Γ, VASP relaxed 19 defect structures with PBEsol, and then, with r²SCAN, the best at each charge that the defect held. A relaxation stops, often at its first step in the second functional, once it is predicted to gain under 4 meV more in the first or 8 meV in the second, and that gain is counted. One that runs out of steps may have up to 50 meV left. The size correction (after Kumagai and Oba) uses a static permittivity of 13 to 24 by axis.", "The remaining notes are on the crystal's structure and ground state.", "The measured crystal that matches it was made under high pressure, and may be only metastable at normal pressure.", "A real form can lie above another if it is made at high pressure or temperature. DFT can also misrank two forms, as r²SCAN puts rutile above anatase, and hcp Co above bcc.", "The gap in r²SCAN is typically 20 to 30% too narrow, by our tests."], "caution": "Some of these results are doubtful; see the notes after them.", "structure": {"cell": {"a": 4.933, "b": 6.899, "c": 4.774}, "sites": [["Mg", "4c", 0.0576, 0.25, 0.4849], ["Si", "4a", 0, 0, 0], ["O", "4c", 0.466, 0.25, 0.6034], ["O", "8d", 0.2015, 0.5534, 0.6965]], "relaxed_in": "r²SCAN", "starting_structure": "a measured one from the Crystallography Open Database"}, "values": {"host_band_gap_eV": 7.93, "stable_charges": [4, 2, 0], "further_charges_may_be_stable": true, "transition_levels": [{"charges": "+4/+2", "above_valence_band_eV": 3.32, "below_conduction_band_eV": 4.61}, {"charges": "+2/0", "above_valence_band_eV": 6.2, "below_conduction_band_eV": 1.74}], "formation_energy_with_fermi_level_at_valence_band_top_eV": {"+4": -8.13, "+3": -4.66, "+2": -1.48, "+1": 5.03, "0": 10.91}, "formation_energy_with_fermi_level_in_mid_gap_eV": 6.45, "growth_for_these_energies": {"favours_the_defect": "most", "chemical_potentials_from_elements_at_0_K_eV": {"Si": 0.0}, "in_equilibrium_with": ["the phases into which the crystal would decompose, in its place", "elemental Si"]}, "opposite_growth": {"chemical_potentials_from_elements_at_0_K_eV": {"Si": -6.86}, "in_equilibrium_with": ["the phases into which the crystal would decompose, in its place", "O₂ gas at 1000 K and 1 bar", "solid SiO₂ from the Materials Project"], "adds_to_formation_energy_eV": 6.86}, "capture_of_a_carrier": {"charge_before": 4, "captures": "electron", "zero_phonon_line_eV": 4.46, "relaxation_energy_eV": 3.56, "mean_phonon_energy_meV": null, "huang_rhys_factor": null, "classical_barrier_to_nonradiative_capture_eV": null, "emission_peak_if_radiative_eV": null, "emission_width_at_300_K_eV": null}}, "ground_state": {"method": "r²SCAN", "program": "our DFT code", "energy_above_hull_meV_per_atom": 201, "magnetic_order": "none"}, "notes_on_the_results": {"notes": ["Aligned by the mean electrostatic potential, HSE06's valence-band top lies 0.93 eV below r²SCAN's, and its conduction-band bottom 0.14 eV above r²SCAN's, whose gap is 6.87 eV with the supercell's settings. Unless it is said below, a deep level stays put while those edges move, so its depth changes by that edge's shift.", "The formation energies and levels are from single points in our DFT code with r²SCAN, at the same k-point, on the structures that VASP relaxed: the perfect cell's and the defect's at charges of +4, +3, +2, +1 and 0. The elements' energies are our DFT code's too, as the chemical potentials are. The structures, the spins, the orbitals that decide which states count and the relaxation that follows a capture are VASP's. So are r²SCAN's own gap and band edges above.", "The level (+4/+2) takes more than one electron at once (negative U), and there the charge +3 lies 0.15 eV higher. The level (+2/0) takes more than one electron at once (negative U), and there the charge +1 lies 0.31 eV higher.", "At a charge of +2, it has 4 O at 1.64 to 1.92 Å, and one Si atom has moved 0.8 Å away from it. At a charge of +4, it has 5 O at 1.61 to 1.80 Å. At a charge of 0, it has 3 O at 1.73 to 1.89 Å and 1 Si at 2.06 Å, and one Si atom has moved 0.7 Å away from it.", "These energies put the crystal 194 meV per atom above its competing phases of other formulas, so it is taken as level with them, which narrows the chemical potentials' range or fixes them.", "At a charge of +4 the defect can capture an electron from the conduction-band bottom, which frees 4.46 eV. The atoms then move, and give 3.56 eV to phonons, so the emission peaks at 0.90 eV. Of that relaxation, 0.44 eV is the correction for the cell's size, mostly for the ions' polarisation beyond it. The motion and its forces are only those within the cell. By the forces that set off that motion, the phonons' mean energy is 46 meV, and so the Huang–Rhys factor is 77. That makes the band 0.96 eV wide at half its height in the cold, and 1.13 eV at 300 K. The two states' parabolas cross 0.06 eV up, which is the classical barrier to capture without light. Any error in HSE06's gap passes into these energies. This capture is at the level (+4/+3), 3.48 eV above the valence-band top and 4.46 eV below the conduction-band bottom. That isn't among the levels above, since the state at a charge of +3 misses being stable by 0.15 eV where it comes nearest. In that state, with one unpaired electron and 45% of the atoms' spin on one Si and one O, it has 4 O at 1.61 to 1.73 Å, and one Si atom has moved 0.9 Å away from it. The atoms' path between the two charges isn't known, so the phonons' energy, the Huang–Rhys factor and the barrier can't be trusted. By these energies so much of what the capture frees goes to phonons that it would hardly give light, so its peak and width are only for information. In our tests in GaN, this method's emission peaks were 0.15 to 0.9 eV too low.", "No run was made at a negative charge, since the search stops where PBEsol shows no level of the defect's own for more electrons, so such a state isn't ruled out.", "O₂ is taken as no richer than at 1000 K and 1 bar, and all else is at 0 K. With the Fermi level less than 2.03 eV above the valence-band top its energy is below zero, so it would form until it had pushed the Fermi level back. No growth is in equilibrium with so unstable a crystal. Its own atoms' chemical potentials are on average 0.19 eV higher than those that are used, and one element's may be many times that, which would shift the formation energies, but not the levels.", "The size correction reaches 3.0 eV, so the energy at a charge of +4 and +3 is less sure. Each charge's spin was chosen at a k-point that splits degenerate levels, and in PBEsol unless another came close there, so a higher one may be the true one. Only its likeliest places were calculated, so a lower one may have been missed. Only the nearest neighbours are listed, so longer bonds may be left out. HSE06 often makes so wide a gap too narrow, by a few tenths of an eV or, in the widest, by over 2 eV, so levels may lie further from one edge or both than is given, and one just inside the true gap may be missed. The edges' error also passes into the formation energies of charged states, and of those with a shallow or localised carrier.", "The remaining notes are on the crystal's structure and ground state.", "The crystal lies 201 meV per atom above another structure of this formula, a measured one (COD 1548551) in space group P2_1/c."]}, "run_times": {"this_property": ["Our DFT code, r²SCAN single point (20 atoms, 72 k-points): 11 s on 4 vCPUs (Intel Xeon).", "Our DFT code, HSE06 single point with band energies (20 atoms, 32 k-points, bands at 1 k-point): 34 s on 16 vCPUs (Intel Xeon).", "Our DFT code, r²SCAN single point with band energies (20 atoms, 108 k-points, bands at 4 k-points): 12 s on 4 vCPUs (Intel Xeon).", "Our DFT code, r²SCAN DFPT Γ-point phonons, permittivity and Born charges with their ground state (20 atoms, 72 k-points, further k-points of its own for the field's response): 28 s on 16 vCPUs (AMD EPYC).", "pydefect, finite-size charge corrections, 20 runs: 2 s each on 4 vCPUs (Intel Xeon), summing to 40 s.", "Our DFT code, r²SCAN single point, 6 runs (1 k-point): from 11 s (81 atoms) to 34 s (81 atoms, spin-polarised, charged cell) on 4 vCPUs (Intel Xeon), summing to 1.9 min.", "Its runs, timed or not, include those on the perfect crystal, and any on an element, but not those behind its hull of competing phases."]}}